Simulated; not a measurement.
{"formula": "TmAu2", "space_group": "I4/mmm", "property": "relaxed structure and formation energy", "method": {"name": "r²SCAN", "program": "our DFT code", "known_error": "On compounds of trivalent lanthanides with 4f in the core in our tests, it missed measured volumes by 1.5% and five formation enthalpies by 0.1 eV per atom on average. Its competing phases and elements may have used one too. Put on one zero, their energies agreed within 0.13 meV per atom in nine of ten, but about one magnetic run in fifty ended in another state."}, "notes": ["A learned potential took the relaxation's first steps, and DFT finished it. No distortion of lower symmetry was looked for, except any that an order of spins or orbitals brings, so the crystal may be unstable against one.", "The values with spin–orbit coupling rest on a further run, with no atom moved. All the others leave it out. The coupling's change in the states at the Fermi level is from a coarse mesh of k-points, which in our tests left it up to 0.06 per eV per atom off.", "The hull is built from a list of measured and predicted phases of these elements, in the same method. Most of those were relaxed by a learned potential and then loosely by DFT, which in a few left the potential's cell as it was.", "The states at the Fermi level are averaged over about 0.1 eV.", "Tm is calculated as trivalent, with its 4f electrons held in the core, so their moment and levels are left out. Its PAW file is pslibrary's, regenerated with an added f projector that was set by agreement with VASP.", "Its values with spin–orbit coupling are our DFT code's without it, plus the changes that VASP finds in r²SCAN, since our DFT code can't add it with our PAW files that hold 4f electrons in the core."], "structure": {"cell": {"a": 3.67, "c": 8.91}, "sites": [["Tm", "2a", 0, 0, 0], ["Au", "4e", 0, 0, 0.3356]], "relaxed_in": "r²SCAN", "before_relaxation": {"source": "a measured one from the Crystallography Open Database", "space_group": "I4/mmm", "cell": {"a": 3.644, "c": 8.896}, "sites": [["Tm", "2a", 0, 0, 0], ["Au", "4e", 0, 0, 0.333]]}}, "values": {"formation_energy_eV_per_atom": -0.967, "energy_above_hull_meV_per_atom": 0, "band_gap_eV": 0.0, "states_at_fermi_level_per_eV_per_atom": 0.32, "unenhanced_sommerfeld_coefficient_mJ_per_K2_per_mol_of_atoms": 0.74, "density_g_per_cm3": 15.58, "volume_Å3_per_atom": 20.0, "magnetic_order_without_4f_moments": "none", "formation_energy_with_spin_orbit_eV_per_atom": -0.963, "band_gap_with_spin_orbit_eV": 0.0, "states_at_fermi_level_with_spin_orbit_per_eV_per_atom": 0.32, "dimensions_of_bonding": 3, "is_polar": false, "nearest_neighbours_Å": {"Au–Au": 2.93, "Tm–Au": 2.98}, "neighbours": {"Tm": "10 Au (8 at 2.98 and 2 at 2.99 Å) and 4 Tm at 3.67 Å", "Au": "5 Au (1 at 2.93 and 4 at 3.01 Å) and 5 Tm (4 at 2.98 and 1 at 2.99 Å)"}, "lowest_mixture_of_other_formulas": [{"formula": "Tm7Au10", "space_group": "Cmce", "share_of_atoms": 0.515, "formation_energy_eV_per_atom": -0.976, "structure_is_by_analogy": true}, {"formula": "TmAu3", "space_group": "Pmmn", "share_of_atoms": 0.485, "formation_energy_eV_per_atom": -0.787, "structure_is_from": "the Materials Project"}], "energy_above_that_mixture_meV_per_atom": -82}, "measured": ["Measured at an unlisted temperature: a = 3.644 Å and c = 8.896 Å (Atoji, The Journal of Chemical Physics, 1970; COD 1510472). The relaxed volume is 1.6% larger. In the measured cell, the relaxed fractional coordinates put every atom within 0.03 Å of its measured place.", "Measured: volume 19.69 Å³/atom (diffraction)."], "notes_on_the_results": {"notes": ["The formation energy is relative to hcp Tm (with weak ferromagnetic 5d moments in r²SCAN; another order or stacking of that metal may lie slightly lower) and fcc Au.", "Learned potentials relaxed some other structures of this formula and put them higher, and DFT didn't calculate them. The nearest are in space groups Imma and P6/mmm, and are estimated to lie about 115 and 120 meV per atom higher.", "The relaxed crystal is itself among the listed phases, one from the Materials Project, and the Materials Project or the COD lists a sample in its space group.", "Formation energies here have false steps from one lanthanide to the next. The energy above the hull mostly cancels these steps. These calculations overstate the lanthanides' contraction. In our r²SCAN tests against measured cells, insulators' volumes were typically 2% too large with Pr or Nd and 1 to 2% too small with Dy to Tm, against 0.5% too large with Y, La or Lu.", "No lower state came from starting with parallel spins.", "In r²SCAN the crystal came out without moments, but a metal with much Tm can have a lower state with weak 5d moments, as the element has. Its formation energy, and any height above the hull, would then be slightly too high."]}, "run_times": {"relaxation_and_ground_state": ["Our DFT code, r²SCAN single point, 4 runs (3 atoms): from 4 s (512 k-points, light settings) to 6 s (512 k-points, spin-polarised, light settings) on 4 vCPUs (AMD EPYC), summing to 20 s.", "Our DFT code, r²SCAN relaxation (3 atoms, 600 k-points, 5 steps): 9 s on 4 vCPUs (AMD EPYC).", "Our DFT code, r²SCAN relaxation (3 atoms, 3,888 k-points, 4 steps): 6 s on 16 vCPUs (AMD EPYC).", "Our DFT code, r²SCAN single point with band energies (3 atoms, 864 k-points, bands at 336 k-points): 9 s on 4 vCPUs (AMD EPYC)."]}}